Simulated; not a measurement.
{"formula": "Cs2TlUCl6", "space_group": "Pmmn", "property": "magnetic ground state among collinear orders", "method": {"name": "r²SCAN+U (U = 1 eV on uranium)", "program": "dft", "known_error": "On oxides and halides of Ce and uranium we have tested it on only two measured magnets, which are too few to give its error."}, "notes": ["The moments are spins alone, and a site's is that within a sphere whose radius is about 0.4 of its atom's shortest bond.", "The values with spin–orbit coupling rest on a further run, with no atom moved and the spins started along c. All the others leave it out. A small change in an actinide's spin doesn't show that the coupling matters little.", "The moments on uranium are the spins alone, without the orbital moment, which opposes the spin and is usually as large or larger. The real moments on uranium, and their order, may be quite different, or they may vanish.", "In our tests on UO₂, CeO₂ and CeF₃, the gap in r²SCAN+U was about 1 to 3 eV too narrow (against the measured gaps in Chen and Kaltsoyannis, J. Phys. Chem. C 126, 11426, 2022; Lukens et al., Chemical Science, 2023; and Itoh et al., Journal of Luminescence, 2009).", "With spin–orbit coupling a gap in r²SCAN+U is usually too narrow, so it needn't be nearer the real one than the gap without."], "caution": "Some of these results are doubtful; see the notes after them.", "structure": {"origin_choice": 2, "cell": {"a": 7.881, "b": 11.539, "c": 8.75}, "sites": [["Cs", "4e", 0.25, 0.0296, 0.196], ["Tl", "2a", 0.25, 0.25, 0.7092], ["U", "2b", 0.25, 0.75, 0.7865], ["Cl", "4e", 0.25, 0.5112, 0.7974], ["Cl", "4f", 0.0125, 0.25, 0.4191], ["Cl", "4f", 0.5086, 0.25, 0.9825]], "relaxed_in": "r²SCAN+U (U = 1 eV on uranium)", "starting_structure": "a calculated one from the Alexandria database"}, "values": {"magnetic_order": "ferromagnetic", "kind_of_order_is_decided_in_this_method": false, "net_moment_μB_per_formula_unit": 3.0, "magnetisation_T": 0.088, "site_moments_μB": {"U": 2.7}, "with_spin_orbit": {"sizes_of_spin_moments_μB": {"U": 2.59}, "net_spin_moment_μB_per_formula_unit": 2.9}, "without_it_on_the_same_k_points": {"sizes_of_spin_moments_μB": {"U": 2.7}, "net_spin_moment_μB_per_formula_unit": 3.0}, "list_of_orders": [{"order": "spins opposed in none of the U–U pairs at 7.88 Å, none at 7.92 Å and all at 8.60 Å", "energy_meV_per_magnetic_atom": -0.1}, {"order": "parallel spins", "energy_meV_per_magnetic_atom": 0}, {"order": "spins opposed in none of the U–U pairs at 7.88 Å, half at 7.92 Å and half at 8.60 Å", "energy_meV_per_magnetic_atom": 0.0}, {"order": "spins opposed in none of the U–U pairs at 7.88 Å, all at 7.92 Å and none at 8.60 Å", "energy_meV_per_magnetic_atom": 0.0}, {"order": "spins opposed in all of the U–U pairs at 7.88 Å, half at 7.92 Å and half at 8.60 Å", "energy_meV_per_magnetic_atom": 0.2}]}, "ground_state": {"method": "r²SCAN+U", "program": "dft", "energy_above_hull_meV_per_atom": 31}, "notes_on_the_results": {"notes": ["By their coarse meshes of k-points, the list's energies can be several meV off.", "The magnetic order is undecided, since the lowest states are too close to rank with confidence. One of them has opposed spins and no net moment, and the values are for another. The spins lie 7.9 Å or more apart and hardly couple, so they would be paramagnetic at all but the lowest temperatures.", "This is the lowest state found from seven collinear starts. The list's distances and energies, per U, are from rougher runs with fewer k-points, on the structure relaxed from parallel spins. The differences below zero are too small for those runs to tell, and the lowest had no final run. In the rougher runs, an opposed order at −0.1 meV per U has a gap in r²SCAN+U that is 0.07 eV wider than parallel spins'. The list leaves out further states, from +0.1 up.", "The electrons with a U may settle in several states, and this is the lowest that a search found in this cell. A run that starts from free atoms' orbitals, with high parallel spins, ends instead in another insulating state. That lies 16 meV per atom above the lowest state that a search of the orbitals finds, with both on a starting guess that a learned potential had relaxed and DFT hadn't."]}}